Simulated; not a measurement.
{"formula": "ErOF", "space_group": "R-3m", "property": "infrared spectrum", "method": {"name": "r²SCAN, from the harmonic vibrations at Γ and the Born charges", "program": "our DFT code", "known_error": "In our tests of r²SCAN on 200 measured infrared and Raman lines of 41 crystals, half of the frequencies were within 1.6% and nine in ten within 7%, soft ones worst, but no intensity was compared with a measurement; none of those tests used our PAW files with 4f in the core."}, "notes": ["By symmetry, the optical modes are 3A1g + 3Eg, seen in Raman spectra alone; and 2A2u + 2Eu, seen in infrared spectra alone.", "Only a few kinds of bond are examined in naming a mode's motion, so it may also stretch others.", "The lines are at their harmonic, transverse frequencies. Stability away from Γ wasn't calculated. Intensities are areas, averaged over directions and for a mole of the formula as it's written. A relative one has the largest as 100, and is null where symmetry forbids the line. Brackets give the direction of the field that is absorbed. Only the main shares of the kinetic energy are given.", "The remaining notes are on the crystal's structure and ground state.", "Er is calculated as trivalent, with its 4f electrons held in the core, so their moment and levels are left out. Its PAW file is pslibrary's, regenerated with an added f projector that was set by agreement with VASP.", "The gap in r²SCAN is usually too narrow, but the 4f levels that are left out, above all Pr's and Tb's, can really lie inside a wide gap, and make the real one narrower still."], "caution": "Some of these results are doubtful; see the notes after them.", "structure": {"cell": {"a": 3.745, "c": 18.623}, "sites": [["Er", "6c", 0, 0, 0.2416], ["O", "6c", 0, 0, 0.1212], ["F", "6c", 0, 0, 0.3695]], "relaxed_in": "r²SCAN", "starting_structure": "a calculated one from the Materials Project"}, "values": {"infrared_active_lines": 4, "strongest_line_cm-1": 222, "its_intensity_km_per_mol": 535, "total_intensity_km_per_mol": 1478, "highest_polar_longitudinal_frequency_cm-1": 592, "lines": [{"frequency_cm-1": 104, "symmetry": "Eg", "relative_intensity": null, "raman_active": true, "kinetic_energy": "Er 98%"}, {"frequency_cm-1": 185, "symmetry": "A1g", "relative_intensity": null, "raman_active": true, "kinetic_energy": "Er 93%"}, {"frequency_cm-1": 222, "symmetry": "Eu (⊥ c)", "relative_intensity": 100, "raman_active": false, "kinetic_energy": "F 81%", "motion": "stretches Er–F"}, {"frequency_cm-1": 236, "symmetry": "A2u (∥ c)", "relative_intensity": 65, "raman_active": false, "kinetic_energy": "F 72%, Er 16%", "motion": "stretches Er–F"}, {"frequency_cm-1": 319, "symmetry": "Eg", "relative_intensity": null, "raman_active": true, "kinetic_energy": "F 91%", "motion": "stretches Er–F"}, {"frequency_cm-1": 359, "symmetry": "A1g", "relative_intensity": null, "raman_active": true, "kinetic_energy": "F 91%", "motion": "stretches Er–F"}, {"frequency_cm-1": 434, "symmetry": "Eu (⊥ c)", "relative_intensity": 95, "raman_active": false, "kinetic_energy": "O 87%", "motion": "stretches Er–O"}, {"frequency_cm-1": 488, "symmetry": "Eg", "relative_intensity": null, "raman_active": true, "kinetic_energy": "O 90%", "motion": "stretches Er–O"}, {"frequency_cm-1": 496, "symmetry": "A1g", "relative_intensity": null, "raman_active": true, "kinetic_energy": "O 96%", "motion": "stretches Er–O"}, {"frequency_cm-1": 496, "symmetry": "A2u (∥ c)", "relative_intensity": 16, "raman_active": false, "kinetic_energy": "O 80%, F 19%", "motion": "stretches Er–O"}]}, "ground_state": {"method": "r²SCAN", "program": "our DFT code", "energy_above_hull_meV_per_atom": 0, "magnetic_order_without_4f_moments": "none"}, "notes_on_the_results": {"notes": ["The second strongest line, at 434 cm⁻¹, is 95% as strong as the strongest, so a small error could make them change places.", "The Born charges, as means over directions and each element's atoms, are 3.68 for Er, −2.22 for O and −1.45 for F."]}, "run_times": {"this_property": ["Our DFT code, r²SCAN DFPT Γ-point phonons, permittivity and Born charges with their ground state (6 atoms, 108 k-points): 1.8 min on 4 vCPUs (Intel Xeon Platinum 8124M)."]}}